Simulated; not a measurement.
{"formula": "HfTi2InC", "space_group": "P4/mmm", "property": "plasma frequency and Fermi velocity", "method": {"name": "r²SCAN", "program": "The DFT code and BoltzTraP2 26.3.1", "known_error": "In our tests on 28 metals, its plasma frequencies missed the measured ones by 13% in the median and were mostly too high, most of all in the magnets Fe and FeSn, at 1.7 and 2.6 times the measured."}, "notes": ["BoltzTraP2 interpolated the bands from 225 irreducible k-points. The sums over the Fermi surface are at 300 K, without spin–orbit coupling. The plasma frequency is Drude's, unscreened. All electrons are taken to have one mean free path λ, which isn't calculated. Correlations that make electrons heavier are left out.", "These are the figures of the magnetic order that is given, and can change much with that order."], "caution": "The crystal's structure or ground state is in some doubt; see the notes after the results.", "values": {"plasma_frequency_eV": 2.71, "rms_fermi_velocity_1e5_m_per_s": 2.97, "resistivity_times_mean_free_path_1e-16_ohm_m2": 21.1, "lowest_plasma_frequency_eV": 2.68, "highest_plasma_frequency_eV": 2.78, "resistivity_times_mean_free_path_along_best_axis_1e-16_ohm_m2": 21.0, "resistivity_times_mean_free_path_along_worst_axis_1e-16_ohm_m2": 21.5, "spin_polarisation_of_current_percent": -20}, "structure": {"cell": {"a": 4.252, "c": 4.497}, "sites": [["Hf", "1a", 0, 0, 0], ["Ti", "2e", 0, 0.5, 0.5], ["In", "1c", 0.5, 0.5, 0], ["C", "1b", 0, 0, 0.5]], "relaxed_in": "r²SCAN", "starting_structure": "a calculated one from the Alexandria database"}, "ground_state": {"method": "r²SCAN", "program": "dft", "energy_above_hull_meV_per_atom": 42, "magnetic_order": "ferrimagnetic", "kind_of_order_is_decided_in_this_method": false}, "notes_on_the_results": {"notes": ["The plasma frequency is 2.68 eV in the ab plane and 2.78 along c, with a root mean square of 2.71.", "The resistivity times λ is 21.0 × 10⁻¹⁶ Ω m² in the ab plane and 21.5 along c, with a harmonic mean of 21.1.", "The mean plasma frequency is 1.71 eV for the majority spin and 2.10 eV for the minority spin, which add in squares. In these sums the two spins have 0.29 and 0.23 states per eV and atom, with root-mean-square velocities of 2.49 and 3.49 × 10⁵ m/s. With one relaxation time, the current's spin polarisation is 20%, in favour of the minority spin.", "The remaining notes are on the crystal's structure and ground state.", "The magnetic order is undecided, since the lowest states are too close to rank with confidence. DFT often gives a metal weak moments that the real one lacks, so this one's may not be real."]}, "run_times": {"this_property": ["r²SCAN single point with band energies, 3 runs (10 atoms, 512 k-points, spin-polarised): from 30 s (bands at 84 k-points) to 40 s (bands at 320 k-points) on 16 vCPUs (AMD EPYC), summing to 1.8 min.", "BoltzTraP2, band interpolation and Boltzmann transport, 2 runs (10 atoms): 5 s (13 bands, 84 irreducible k-points) and 6 s (14 bands, 225 irreducible k-points) on 4 vCPUs (AMD EPYC).", "Together these used 29 vCPU-minutes."]}}